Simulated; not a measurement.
{"formula": "Ti2CrIr", "space_group": "P4/mmm", "property": "magnetic moments under pressure", "method": {"name": "r²SCAN, from cells of slightly less and more volume with the shape and atoms relaxed, at 0 K", "program": "dft", "known_error": "In our tests of r²SCAN on three strongly magnetic metals, the net moment's fall with pressure was within 12% of the measured one in two of them, but three times too small in YFe₂, and in 29 crystals whose d ln m/d ln V was 1 or more, another meta-GGA found no magnetic order in half, and typically differed by a factor of two in the rest."}, "notes": ["The values leave out spin–orbit coupling.", "The remaining notes are on the crystal's structure and ground state.", "r²SCAN puts the magnetic metals Cr, Fe and Co too low in energy beside many of their compounds, so one that has been made can seem unstable, most of all where that element is among its competing phases.", "r²SCAN can give a metal moments that are too large, or that the real one lacks, and can choose the wrong order."], "caution": "The crystal's structure or ground state is in some doubt; see the notes after the results.", "structure": {"cell": {"a": 3.044, "c": 6.216}, "sites": [["Ti", "2g", 0, 0, 0.2422], ["Cr", "1c", 0.5, 0.5, 0], ["Ir", "1d", 0.5, 0.5, 0.5]], "relaxed_in": "r²SCAN", "starting_structure": "a calculated one from the Open Quantum Materials Database"}, "values": {"log_moment_slope_with_log_volume": 3.28, "hydrostatic_bulk_modulus_GPa": 187}, "ground_state": {"method": "r²SCAN", "program": "dft", "energy_above_hull_meV_per_atom": 33, "magnetic_order": "ferromagnetic", "kind_of_order_is_decided_in_this_method": false}, "notes_on_the_results": {"notes": ["With 2% less and more volume (steps of 0.02 in ln V), and the shape and atoms relaxed, in the same magnetic order, the pressure changes by +3.92 and −3.57 GPa, which is a bulk modulus of 187 GPa. Each 1% of volume changes a by 0.32% and c by 0.35%.", "The integral of the spin density's size, which is 0.64 μB per atom, changes by −6.38% when squeezed and by +6.73% when stretched, so d ln m/d ln V is 3.28. The net moment changes by −0.018 and +0.017 μB per formula unit.", "The remaining notes are on the crystal's structure and ground state.", "Another structure of this formula, one from the Materials Project in space group Fm-3m, lies 26 meV per atom below the crystal.", "The magnetic order is undecided, since the lowest states are too close to rank with confidence."]}, "run_times": {"this_property": ["r²SCAN relaxation in a fixed cell, 5 runs (4 atoms, 3,584 k-points, spin-polarised): from 13 s (1 step) to 23 s (3 steps) on 16 vCPUs (Intel Xeon), summing to 93 s."]}}